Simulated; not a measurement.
{"fragment": "SiBrI", "formula": "SiBrI", "face": "ZrSi₂(021)", "about": "Part of a network of reactions for the thermal atomic layer deposition of ZrSi2 on itself. The slab was cut from the crystal at rev-vdW-DF2's lattice (a = 3.698, b = 14.789, c = 3.674 Å), and is 8.9 Å thick, with its lowest 56% of atoms held and Si outermost. In rev-vdW-DF2 it had the lowest surface energy, by only 2.8%, of 36 endings of 9 low-index faces that aren't polar, each in its smallest cell, at chemical potentials midway between those of the film's equilibria with its two neighbouring solids. In rev-vdW-DF2's tests of this slab with Cl, CO and an adatom, a finer k-mesh than the energies' moved an energy of adsorption by up to 0.02 eV (1.3%), a wider cell (where the site was the same) by 0.03 eV (2.3%), and more held layers by 0.10 eV (7.1%), where the percentages are of those energies' mean size. By rev-vdW-DF2's static energies this ending would take up more Si even at the film's Si-poor limit, so a lone fragment here binds to a face that would probably be partly covered.", "method": "Plane-wave PAW DFT. rev-vdW-DF2 made the structures and vibrations, from starts that learned potentials proposed, and r²SCAN+rVV10, optB88-vdW and RPBE are single points on those structures. optB88-vdW is close kin to rev-vdW-DF2, so their agreement shows little, and RPBE has no dispersion, so it binds large fragments too weakly. A star marks what is adsorbed. Each fragment is alone in its cell on a clean face, where a film that grows is crowded and rough. Energies are electronic, with no zero-point energy unless they say so. The slab is Zr18Si36, with its lowest 30 atoms held, in a cell of 0.92 nm² by 25 Å, with a dipole correction. Its k-mesh is 2×2 shifted for structures and 3×3 for energies, which are extrapolated from a Gaussian smearing of 0.2 eV. Each energy had a search for lower electronic states. rev-vdW-DF2's also tested for a magnet, and the other methods have spin only where it found one. Free molecules and solids were relaxed in rev-vdW-DF2 too, in cells and meshes of their own, and each method has one cutoff for them and the slab. Atoms count as bonded within 1.22 times the sum of their covalent radii plus 0.1 Å, and hollows of different stacking aren't told apart. Wavenumbers are with the slab held still, so by the reduced mass the stretch of a bond to one of its atoms is too low, by up to about half where that atom is much the lighter.", "search": "The learned potential PET-MAD relaxed 112 starts, which were made by docking it at random sites. It then tried 64 changes to the lowest. Another learned potential relaxed 144 more starts. DFT relaxed 5 of the proposed structures.", "known_errors": ["Against 9 binding energies of H, O and small molecules on Ru, Rh and Ir, derived from measurements, the mean absolute error was 0.33 eV (29% of the mean size) in rev-vdW-DF2, 0.49 (43%) in r²SCAN+rVV10, 0.33 (29%) in optB88-vdW and 0.29 (25%) in RPBE. In rev-vdW-DF2, all of them were too strong. RPBE's error is mostly that of NH₃ and two alkanes, which it binds too weakly or not at all. In rev-vdW-DF2, 7 differences between them of over 0.2 eV (0.61 on average) were 25% off, and 100% had the right sign. So rev-vdW-DF2 missed our pass mark (0.2 eV and 25%, with differences under 50% off and 85% right in sign). Trends between faces are barely tested. No measured case had a halogen, a precursor or a large ligand, or was on Mo or a compound.", "A random 75 early fragments were searched again, about three times as hard and from another seed. In rev-vdW-DF2 that found a state over 0.1 eV lower (3% of a mean formation energy) in 6 of them, by at most 0.8 eV. The larger ones among them had had about 50 to 65 starts on PET-MAD, where later ones have 112."], "first_starts_that_became_something_else_on_PET-MAD": {"SiI* + Br*": 13, "SiBr* + I*": 12, "Br* + I* + Si*": 3}, "formation_energy_eV": {"reaction": "HBr(g) + SiH4(g) + HI(g) → SiBrI* + 3 H2(g)", "rev-vdW-DF2": -2.62, "r²SCAN+rVV10": -2.71, "optB88-vdW": -2.6, "RPBE": -1.75, "range": "0.96 eV, 40% of their mean size (0.11 eV without RPBE)", "signs": "agree"}, "in_rev-vdW-DF2": {"bonded": "Si to 2 Si and 1 Zr", "bonds_to_the_slab_Å": {"Si2–Si(s)": [2.39, 2.39], "Si2–Zr(s)": [3.29]}, "own_bonds_Å": {"Br1–Si2": 2.28, "Si2–I3": 2.55}, "bader_charge_e": -0.28, "bader_charges_e": {"Br1": -0.64, "Si2": 0.76, "I3": -0.41}, "work_function_eV": {"clean": 4.95, "with_it": 5.02}, "d_band_centre_of_the_bonded_atoms_when_clean_eV": 1.29, "largest_move_of_a_slab_atom_Å": 0.11, "wavenumbers_cm-1": "28 31 37 50 73 124 271 285 393", "poses_and_their_eV_above_it_on_the_structures_mesh": [["Si to 2 Si and 1 Zr; I to 1 Zr", -0.05], ["Si to 2 Si and 1 Zr", 0.0], ["Br to 1 Zr; Si to 2 Si and 2 Zr", 0.01], ["Si to 2 Si and 1 Zr; I to 1 Zr", 0.02], ["Si to 1 Si and 1 Zr; I to 1 Si and 1 Zr", 0.09]], "structure_Å": "Br1 0.00 0.00 2.74; Si2 1.33 -0.89 1.12; I3 3.11 -2.09 2.49; Zr(s) 3.19 -2.14 -1.29; Si(s) 0.49 -2.48 -0.46; Si(s) 2.48 0.48 -0.46"}, "run_times": ["a search for a fragment's poses with the learned potential PET-MAD (57 atoms): 217 s on 16 vCPUs (Intel Xeon).", "relaxations with a learned potential, and not DFT (57 atoms): 13 s on one shared H100.", "rev-vdW-DF2 relaxation of a slab, 6 runs (54 to 57 atoms): 18 to 132 s each on 16 vCPUs (AMD EPYC, Intel Xeon).", "rev-vdW-DF2 single point on a slab, with a search for lower electronic states, 4 runs (54 to 57 atoms): 11 to 280 s each on 16 vCPUs (AMD EPYC, Intel Xeon).", "r²SCAN+rVV10 single point on a slab, with a search for lower electronic states, 2 runs (54 to 57 atoms): 105 to 135 s each on 16 vCPUs (Intel Xeon).", "optB88-vdW single point on a slab, with a search for lower electronic states, 2 runs (54 to 57 atoms): 45 to 50 s each on 16 vCPUs (Intel Xeon).", "RPBE single point on a slab, with a search for lower electronic states, 2 runs (54 to 57 atoms): 16 to 20 s each on 16 vCPUs (AMD EPYC, Intel Xeon).", "rev-vdW-DF2 force constants of an adsorbate by finite differences in the DFT code (57 atoms): 211 s on 16 vCPUs (Intel Xeon)."]}